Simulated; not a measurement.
{"formula": "La3CuSiS7", "space_group": "P6_3", "property": "point defect", "of": {"defect": "La on Cu's site"}, "method": {"name": "DD-RSH-CAM supercell at one k-point, with the atoms held where r²SCAN left them after a search in PBEsol, and corrected for its size", "program": "VASP 6.6.1, with our DFT code for the band gap and the permittivities, and pydefect 0.10.1 for the correction", "known_error": "This sort of defect wasn't checked systematically, but donors' levels deeper than 0.1 eV were 0.4 eV from measured ones on average, and anion vacancies' 0.2 eV."}, "notes": ["Charges from +3 to 0 were calculated, in a supercell of 48 atoms whose images lie 10.4 Å apart. There, at one mean-value k-point, away from Γ, VASP relaxed 13 defect structures with PBEsol, and then, with r²SCAN, the best at each charge that the defect held. A relaxation stops, often at its first step in the second functional, once it is predicted to gain under 4 meV more in the first or 8 meV in the second, and that gain is counted. One that runs out of steps may have up to 50 meV left. The size correction (after Kumagai and Oba) uses a static permittivity of 14.1 to 15.8 by axis.", "Each charge's spin was chosen at a k-point that splits degenerate levels, and in PBEsol unless another came close there, so a higher one may be the true one. Only the nearest neighbours are listed, so longer bonds may be left out.", "The remaining notes are on the crystal's structure and ground state.", "r²SCAN puts Cu's and Ag's filled d levels too high, so such a compound's gap is typically 0.6 to 1.1 eV too narrow, and can close."], "caution": "Some of these results are doubtful; see the notes after them.", "structure": {"cell": {"a": 10.358, "c": 5.851}, "sites": [["La", "6c", 0.1233, 0.3568, 0], ["Cu", "2a", 0, 0, 0.0223], ["Si", "2b", "1/3", "2/3", 0.4138], ["S", "2b", "1/3", "2/3", 0.7732], ["S", "6c", 0.0843, 0.2466, 0.5135], ["S", "6c", 0.1161, 0.5899, 0.2752]], "relaxed_in": "r²SCAN", "starting_structure": "a calculated one from the Materials Project"}, "values": {"host_band_gap_eV": 3.05, "stable_charges": null, "transition_levels": [{"charges": "+2/+1", "above_valence_band_eV": null, "below_conduction_band_eV": null}, {"charges": "+1/0", "above_valence_band_eV": null, "below_conduction_band_eV": null}]}, "ground_state": {"method": "r²SCAN", "program": "our DFT code", "energy_above_hull_meV_per_atom": 0, "magnetic_order": "none"}, "notes_on_the_results": {"notes": ["VASP then ran DD-RSH-CAM on four of the defect's structures and on the perfect cell, with the atoms held. Those are the states that were stable in r²SCAN or might become so, with any other spin that lay lowest in PBEsol but that neither of the two could hold, and the hybrid hasn't tested any other charge. The valence-band top is the perfect cell's highest level, moved by r²SCAN's step from its k-point to the true top, and the gap of 3.1 eV is DD-RSH-CAM's by our DFT code. DD-RSH-CAM's share of exact exchange falls from 100% at short range to 15% at long range, which is the inverse of the crystal's electronic permittivity, and is half way between at 0.4 Å. In our tests DD-RSH-CAM gives Cu₂O its measured gap, but makes those of CuCl, CuBr and CuI 0.5 to 0.8 eV too wide.", "The study in r²SCAN has these doubts. At a charge of +1 the electron settles on La, whose empty 4f levels r²SCAN puts too low, so that charge's energy and levels aren't settled. Whether a charge more negative than +1 is stable isn't known, since that turns on an energy that this method can't give. The hybrid ran only on its structures, so a level beside a charge of +1 isn't settled here either.", "A carrier that is widely spread in r²SCAN isn't shown to be localised in the hybrid. In so small a cell its exchange with itself and the size correction then make its level too deep, so that isn't settled.", "As the Fermi level rises through the gap, the defect's charge seems to go from +2 to +1, then 0. (+2/+1) isn't settled, and came out 2.66 eV above the valence-band top and 0.39 eV below the conduction-band bottom. (+1/0) isn't settled, and came out 2.98 eV above the valence-band top and 0.07 eV below the conduction-band bottom. No negative state was found to be stable in the gap.", "Counting from the valence-band top, the study from r²SCAN's energies, in HSE06's gap of 2.7 eV, has (+2/+1) at 2.24 eV; (+1/0) not settled. That puts (+2/+1) 0.44 eV below HSE06's conduction-band bottom. That study's energy at a charge of +1 isn't plain r²SCAN's, whose self-interaction tends to spread a carrier. The trapped electron's energy is taken from its orbital, as calculated in the same structure without that carrier. Not all of that study's levels are settled.", "At a charge of +2, it has 6 S at 2.70 to 2.98 Å and 1 Cu at 2.79 Å, where Cu had 3 S at 2.25 Å and 1 Cu at 2.93 Å, and lies 0.9 Å off the site, and one Cu atom has moved 0.8 Å away from the defect's site. At a charge of +1, with one unpaired electron and 61% of the atoms' spin on two La, it has 6 S at 2.72 to 3.00 Å and 1 Cu at 2.78 Å, where Cu had 3 S at 2.25 Å and 1 Cu at 2.93 Å, and lies 0.9 Å off the site, and one Cu atom has moved 0.8 Å away from the defect's site. At a charge of 0, with two unpaired electrons and 52% of the atoms' spin on two La, it has 6 S at 2.75 to 3.01 Å and 1 Cu at 2.78 Å, where Cu had 3 S at 2.25 Å and 1 Cu at 2.93 Å, and lies 1.0 Å off the site, and one Cu atom has moved 0.8 Å away from the defect's site.", "At a charge of +1, DD-RSH-CAM leaves a force of 0.8 eV/Å, net of any in the perfect cell, on an atom, so that state might gain up to some tenths of an eV by relaxing. With self-interaction taken out, the study in r²SCAN traps an electron 0.44 eV from the conduction-band bottom, at a charge of +1. Methods can differ by half an eV or more on such a carrier, even on one structure.", "Where La has a partly filled d or f shell, its levels are less sure, since its structures and spins come from semilocal functionals, and a hybrid too can misplace such a shell. Much of the conduction-band bottom lies on La, whose 4f levels r²SCAN misplaces, so the defect's levels are less sure than usual. No run was made at a negative charge, since the search stops where PBEsol shows no level of the defect's own for more electrons, so such a state isn't ruled out."]}, "run_times": {"this_property": ["Our DFT code, r²SCAN DFPT permittivity and Born charges with their ground state (24 atoms, 45 k-points, further k-points of its own for the field's response): 49 s on 16 vCPUs (AMD EPYC).", "Our DFT code, RPA@r²SCAN dielectric matrix at one q-point with its ground state (24 atoms, 2 k-points, 2,268 empty bands, 100 eV screening cutoff): 2.0 min on 16 vCPUs (AMD EPYC).", "Our DFT code, DD-RSH-CAM single point (24 atoms, 36 k-points): 2.0 min on 32 vCPUs (AMD EPYC).", "Our DFT code, DD-RSH-CAM's screened stand-in single point with band energies (24 atoms, 36 k-points, bands at 2 k-points): 3.9 min on 32 vCPUs (AMD EPYC).", "Our DFT code, r²SCAN single point (24 atoms, 36 k-points): 25 s on 4 vCPUs (AMD EPYC).", "Our DFT code, HSE06 single point with band energies (24 atoms, 36 k-points, bands at 2 k-points): 3.6 min on 32 vCPUs (AMD EPYC).", "Our DFT code, r²SCAN single point with band energies (24 atoms, 45 k-points, bands at 4 k-points): 33 s on 4 vCPUs (AMD EPYC).", "Our DFT code, r²SCAN DFPT Γ-point phonons, permittivity and Born charges with their ground state (24 atoms, 45 k-points, further k-points of its own for the field's response): 2.7 min on 16 vCPUs (AMD EPYC).", "pydefect, finite-size charge corrections, 16 runs: 1 to 4 s each on 4 vCPUs (AMD EPYC), summing to 38 s.", "Its runs, timed or not, include those on the perfect crystal, and the semilocal search for the defect's structures."]}}